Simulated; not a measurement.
{"formula": "Bi4Ta2O11", "space_group": "P-1", "property": "point defect", "of": {"defect": "V on Ta's site", "site": ["Ta", "2i", 0.4155, 0.703, 0.6865]}, "method": {"name": "r²SCAN supercell at one k-point, searched from several starting structures in PBEsol, corrected for its size, and set against HSE06's band edges", "program": "VASP 6.6.1, with our DFT code for the band edges and the permittivity, and pydefect 0.10.1 for the correction", "known_error": "Twenty-nine levels of Ti to Cu, nearly all in tetrahedral semiconductors, were 0.2 eV from measured ones on average, but both in gaps of over 3.5 eV were 0.8 too high; formation energies were 0.5 eV off for Schottky and Frenkel pairs, nearly all in halides, and a like calculation of neutral oxygen vacancies was 0.8 eV off."}, "notes": ["The band edges are HSE06's, by our DFT code, 4.1 eV apart. Aligned by the mean electrostatic potential, HSE06's valence-band top lies 0.52 eV below r²SCAN's, and its conduction-band bottom 0.25 eV above r²SCAN's, whose gap is 3.29 eV with the supercell's settings. These values leave out spin–orbit coupling, which narrows the ground state's gap by 0.38 eV. Unless it is said below, a deep level stays put while those edges move, so its depth changes by that edge's shift.", "Where V has a partly filled d or f shell, its levels are less sure, since r²SCAN misplaces such a shell.", "An electron that might trap itself beside it wasn't sought. This V has no valence electron left to give once the defect's charge is 0, so at +2 the further holes are on the host's atoms, some of which may have formed a new bond. Only the nearest neighbours are listed, so longer bonds may be left out.", "The remaining notes are on the crystal's structure and ground state.", "With spin–orbit coupling a gap in r²SCAN is usually too narrow, so it needn't be nearer the real one than the gap without."], "caution": "Some of these results are doubtful; see the notes after them.", "values": {"stable_charges": null, "transition_levels": null, "formation_energy_with_fermi_level_at_valence_band_top_eV": null, "formation_energy_with_fermi_level_in_mid_gap_eV": null}, "structure": {"cell": {"a": 6.613, "b": 7.668, "c": 9.942, "alpha": 79.01, "beta": 89.57, "gamma": 89.87}, "sites": [["Bi", "2i", 0.0679, 0.0488, 0.3169], ["Bi", "2i", 0.1096, 0.5459, 0.3317], ["Bi", "2i", 0.2491, 0.8732, 0.023], ["Bi", "2i", 0.2644, 0.3749, 0.0196], ["Ta", "2i", 0.4105, 0.2024, 0.6906], ["Ta", "2i", 0.4155, 0.703, 0.6865], ["O", "2i", 0.0408, 0.0875, 0.1049], ["O", "2i", 0.0947, 0.6131, 0.118], ["O", "2i", 0.1316, 0.2576, 0.651], ["O", "2i", 0.1315, 0.6565, 0.673], ["O", "2i", 0.2832, 0.2691, 0.2623], ["O", "2i", 0.2862, 0.8542, 0.2629], ["O", "2i", 0.3428, 0.9464, 0.713], ["O", "2i", 0.3884, 0.1754, 0.8947], ["O", "2i", 0.4123, 0.6335, 0.9014], ["O", "2i", 0.4821, 0.4537, 0.685], ["O", "2i", 0.4941, 0.7823, 0.4998]], "relaxed_in": "r²SCAN", "starting_structure": "a calculated one from the Materials Project"}, "ground_state": {"method": "r²SCAN", "program": "our DFT code", "energy_above_hull_meV_per_atom": 0, "magnetic_order": "none"}, "notes_on_the_results": {"notes": ["Charges from +2 to −4 were calculated, in a supercell of 68 atoms whose images lie 10.1 Å apart. There, at one mean-value k-point, away from Γ, VASP relaxed 35 defect structures with PBEsol, and then, with r²SCAN, the best at each charge that the defect held. A relaxation stops, often at its first step in the second functional, once it is predicted to gain under 4 meV more in the first or 8 meV in the second, and that gain is counted. One that runs out of steps may have up to 50 meV left. The size correction (after Kumagai and Oba) uses a static permittivity of 33 to 89 by axis. Of two sites it is on the one that is lowest at a charge of 0, by 0.03 eV in PBEsol. Its other charges were started only there, and on another site its levels may differ.", "The defect's levels aren't settled, since the search for a trapped hole found only one that has at most a quarter of its orbital on any one atom, and whose depth this method can't give. Such a carrier can still be a small polaron that one atom shares with its neighbours. By r²SCAN or r²SCAN+rVV10, with the self-interaction taken out, most that we examined had over two thirds of their orbital on seven atoms.", "What follows is what came out all the same, and none of it is settled. As the Fermi level rises through the gap, the defect's charge goes from +2 to 0, then −1, then −2, then −4. (+2/0) isn't settled: at a charge of +1, its electron might trap itself in so polar a crystal, and no distortion that would trap it was calculated. Whatever that state's energy, the charges +2 and 0 cross 0.92 eV above the valence-band top and 3.13 eV below the conduction-band bottom. The charge of 0 may not be stable at all, since the state at a charge of +1 may lie lower. (0/−1) lies 2.11 eV above the valence-band top and 1.95 eV below the conduction-band bottom. (−1/−2) lies 2.67 eV above the valence-band top and 1.39 eV below the conduction-band bottom. (−2/−4) lies 3.46 eV above the valence-band top and 0.60 eV below the conduction-band bottom. It takes more than one electron at once, but there the charge −3 lies 0.07 eV higher, so near that a negative U isn't shown.", "At a charge of 0, it has 6 O at 1.71 to 2.19 Å, where Ta had 6 O at 1.91 to 2.10 Å. At a charge of −1, with one unpaired electron and 84% of the atoms' spin on one V, it has 6 O at 1.72 to 2.17 Å, where Ta had 6 O at 1.91 to 2.10 Å. At a charge of +2, it has 5 O at 1.71 to 2.17 Å, where Ta had 6 O at 1.91 to 2.10 Å (of which 1 O is now 2.33 Å away). At a charge of −2, with two unpaired electrons and 88% of the atoms' spin on one V, it has 6 O at 1.95 to 2.11 Å, where Ta had 6 O at 1.91 to 2.10 Å. At a charge of −4, with two unpaired electrons and 85% of the atoms' spin on one V, it has 6 O at 1.94 to 2.11 Å, where Ta had 6 O at 1.91 to 2.10 Å.", "Formation energy, not settled: 0.91 eV with the Fermi level in mid-gap (−0.94 eV at the valence-band top and −3.63 eV at the conduction-band bottom), under the conditions of growth that favour the defect most, with chemical potentials, counted from the elements at 0 K, of −3.96 eV for V and −5.82 eV for Ta, in equilibrium with solid Bi₄V₂O₁₁ from the Materials Project. Where the energy is below zero, the defect would form until it had moved the Fermi level. A known phase that wasn't calculated might rule that growth out.", "At a charge of −1 the defect can capture a hole from the valence-band top, which frees 2.11 eV. Its luminescence isn't settled, since its levels aren't, so these numbers are only for information. The atoms then move, by 2.9 amu^½ Å in mass-weighted distance, and give 0.83 eV to phonons, so the emission peaks at 1.28 eV. Of that relaxation, 0.29 eV is the correction for the cell's size, mostly for the ions' polarisation beyond it. The motion and its forces are only those within the cell. By the forces that set off that motion, the phonons' mean energy is 76 meV, and so the Huang–Rhys factor is 11. That makes the band 0.59 eV wide at half its height in the cold, and 0.62 eV at 300 K. The two states' parabolas cross 0.49 eV up, which is the classical barrier to capture without light. Any error in HSE06's gap passes into these energies.", "These further numbers aren't settled. A state at a charge of +1 isn't counted, since a carrier might trap itself more deeply. If it is counted, then by r²SCAN's own states, at +2, +1, 0, −1, −2, −3 and −4, the metastable (+2/+1) lies 1.58 eV above the valence-band top. A carrier in a wide orbital is counted from its band edge there, and moves with it from r²SCAN to HSE06. The energy of a hole in a wide orbital depends on the cell. At its one k-point, the perfect crystal's highest filled level lies 0.00 eV below the valence-band top. At a charge of +1 the search for a trapped hole found one that is bound by 0.66 eV, but only 22% of it lies on its leading atom. The distortion that traps the hole costs 0.70 eV, so that its light would peak at 2.70 eV.", "The remaining notes are on the crystal's structure and ground state.", "The ground state's band edges weren't searched for again with spin–orbit coupling, so its gap with that may be too wide.", "Without spin–orbit coupling, a wide gap in r²SCAN of an oxide of Bi is typically within about 10% of the measured edge of absorption."]}, "run_times": {"this_property": ["Our DFT code, r²SCAN single point (34 atoms, 18 k-points): 9 s on 16 vCPUs (AMD EPYC).", "Our DFT code, HSE06 single point with band energies (34 atoms, 18 k-points, bands at 2 k-points): 4.4 min on 16 vCPUs (AMD EPYC).", "Our DFT code, r²SCAN single point with band energies (34 atoms, 48 k-points, bands at 4 k-points): 16 s on 16 vCPUs (AMD EPYC).", "Our DFT code, r²SCAN DFPT Γ-point phonons, permittivity and Born charges with their ground state (34 atoms, 18 k-points, further k-points of its own for the field's response): 2.5 min on 16 vCPUs (AMD EPYC).", "pydefect, finite-size charge corrections, 47 runs: 1 to 4 s each on 4 vCPUs, summing to 2.1 min.", "Its runs, timed or not, include those on the perfect crystal, and any on an element, but not those behind its hull of competing phases."]}}